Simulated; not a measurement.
{"formula": "Sc4Sb3Se", "space_group": "Cmmm", "property": "surface energy and work function", "of": {"face": "(0 1 0)", "terminations": ["Sc2Sb2, with Sc2SbSe at 2.89 Å beneath it as cut", "Sc2SbSe, with Sc2Sb2 at 2.89 Å beneath it as cut"]}, "method": {"name": "r²SCAN on a slab", "program": "dft", "known_error": "In our r²SCAN tests, work functions were 0.2 eV too low on average and up to 0.7 (37 faces of 16 crystals), and five elements' mean surface energies within 21% of measurement; compounds' are untested."}, "notes": ["The surface stress is rough: in our test on one face of a metal, it went from 0.8 to 1.9 N/m with the mesh and the thickness.", "The cut breaks 9.0 Sc–Sb (2.89 to 2.93 Å) and 3.0 Sc–Se (2.85 Å) bonds per nm², for the two new faces together.", "The slab's two sides differ, so its energy and stress are their means, and any pair of numbers is in the order of the terminations.", "The slab is bare and stoichiometric. A learned potential (PET-OMat) chose its cut and starting positions, from which r²SCAN relaxed it, with its middle held. A reconstruction may have been missed, and no other thickness was tried.", "The values leave out spin–orbit coupling."], "values": {"mean_surface_energy_J_per_m2": 0.56, "work_function_eV": [4.0, 3.4], "mean_tensile_surface_stress_averaged_over_directions_N_per_m": 1.5, "outer_atoms_move_out_from_slab_middle_A": [{"Sc": -0.19, "Sb": 0.14}, {"Sc": -0.13, "Sb": 0.23, "Se": 0.03}]}, "structure": {"cell": {"a": 8.191, "b": 11.557, "c": 4.09}, "sites": [["Sc", "4g", 0.2444, 0, 0], ["Sc", "4j", 0, 0.2464, 0.5], ["Sb", "2c", 0.5, 0, 0.5], ["Sb", "4e", 0.25, 0.25, 0], ["Se", "2d", 0, 0, 0.5]], "relaxed_in": "r²SCAN", "starting_structure": "a calculated one from the Alexandria database", "slab": {"atoms": 24, "thickness_A": 17.3, "surface_cell": {"a": 4.09, "b": 8.19, "gamma": 90.0}}}, "ground_state": {"method": "r²SCAN", "program": "dft", "energy_above_hull_meV_per_atom": 15, "magnetic_order": "none"}, "run_times": {"this_property": ["The learned potential PET-OMat, first guess at the structure, which DFT may not use (8 atoms): 10 s on 4 vCPUs (AMD EPYC).", "The learned potential PET-OMat, screening and relaxations of candidate slabs, 3 runs (at most 112 atoms): from 25 s (1 face) to 1.7 min (13 faces) on 16 vCPUs, summing to 2.6 min.", "r²SCAN relaxation in a fixed cell (32 atoms, 25 k-points, cell with vacuum, 4 steps): 4 s on one H100 GPU.", "r²SCAN relaxation in a fixed cell (24 atoms, 45 k-points, cell with vacuum, 4 steps): 1.8 min on 4 vCPUs (Intel Xeon 6975P-C).", "r²SCAN single point, 4 runs: from 68 s (8 atoms, 1,176 k-points) to 96 s (8 atoms, 1,127 k-points) on 4 vCPUs (Intel Xeon), summing to 5.7 min.", "r²SCAN relaxation in a fixed cell (32 atoms, 30 k-points, cell with vacuum, 5 steps): 57 s on 16 vCPUs (AMD EPYC).", "r²SCAN single point, 2 runs: 30 s (16 atoms, 560 k-points) and 64 s (32 atoms, 56 k-points, cell with vacuum) on 16 vCPUs (AMD EPYC).", "Together these used 1.9 vCPU-hours and 4 s of an H100.", "These runs were for 3 cuts of its faces together."]}}